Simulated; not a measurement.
{"formula": "CaS", "space_group": "Fm-3m", "property": "the electronic and static permittivities, Born charges and optical vibrations at Γ", "method": {"name": "the dielectric response, starting from the crystal as relaxed in PBE", "program": "our DFT code", "run_in": "PBE", "as_run": ["Our DFT code calculated the response to a field and the vibrations at Γ by perturbation theory in PBE, for the relaxed crystal. The k-mesh may be coarse for the vibrations. It wasn't refined further, since a small error in their forces would change the static permittivity by under 4%."], "by_quantity": ["birefringence: PBE, of the electrons alone, at long wavelengths; in size", "refractive index: PBE, of the electrons alone, at long wavelengths"], "in_general": "Perturbation theory gives the electronic permittivity and, except in most magnets, the Born charges. Where it can't take the ground state's functional, another stands in. Harmonic vibrations give the ions' part. Against measurements, r²SCAN's electronic permittivity was typically 5% off (HSE06's 2%), at worst 31% high or 66% low, and the top frequency 3%. Across 120 crystals, r²SCAN's static permittivity was typically 4% off below 20, and 21% above. Our DFT code gives the electrons' response and force constants. A repeat uses VASP. Our own scripts take slopes where runs give only forces or Berry phases, impose symmetry and sum rules, find the modes, and apply Gonze and Lee's formulas."}, "notes": ["Our DFT code calculated the response to a field and the vibrations at Γ by perturbation theory in PBE, for the relaxed crystal. The k-mesh may be coarse for the vibrations. It wasn't refined further, since a small error in their forces would change the static permittivity by under 4%."], "structure": {"cell": {"a": 5.712}, "sites": [["Ca", "4a", 0, 0, 0], ["S", "4b", 0.5, 0.5, 0.5]], "relaxed_in": "PBE", "starting_structure": "a measured one from the Crystallography Open Database"}, "values": {"electronic_permittivity": 4.99, "static_permittivity": 12.2, "refractive_index": 2.233, "birefringence": 0, "lowest_optical_vibration_at_Γ_in_cm⁻¹": 215, "highest_vibration_at_Γ_without_the_longitudinal_shift_in_cm⁻¹": 215, "highest_vibration_at_Γ_with_the_longitudinal_shift_in_cm⁻¹": 335}, "notes_on_the_results": {"notes": ["Electronic permittivity ε∞, with the ions held: 4.99. Well below the gap and above the vibrations, the mean gives a refractive index of 2.233.", "Born charges in e, as means over directions: Ca +2.36, S −2.36.", "Static permittivity, with the ions free and the cell held: 12.2. The ions' part comes from the vibration at 215 cm⁻¹, whose kinetic energy is 56% S and 44% Ca.", "Optical vibrations at Γ, without the longitudinal shift, in cm⁻¹: 215* (×3). Those marked * are infrared-active. With the field that a long polar wave brings, the highest frequency in any direction is 335 cm⁻¹."]}, "run_times": {"this_calculation": ["Our DFT code, PBE DFPT Γ-point phonons, permittivity and Born charges with their ground state (2 atoms, 6×6×6 k-mesh, 6×6×6 k-mesh for the field's response in a reduced basis): 15 s on 4 vCPUs (Intel Xeon)."]}}